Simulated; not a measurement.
{"formula": "Na3Ca(BO3)2", "space_group": "P-3m1", "property": "band gap", "method": {"name": "HSE06, without phonons or spin–orbit coupling", "program": "dft", "known_error": "In our tests HSE06 and r²SCAN disagreed on which magnets are half-metals, as on Co₂MnSi and Co₂FeSi, and we have no test of one spin's gap against measurement."}, "notes": ["HSE06 exaggerates a metal's splitting of the spins, and can make a half-metal of one that really has no such gap, or no moments.", "The calculation keeps the crystal's symmetry, so it could miss a gap that needs orbitals or charges to order, or atoms to pair.", "The remaining notes are on the crystal's structure and ground state.", "r²SCAN can give a metal moments that are too large, or that the real one lacks, and can choose the wrong order."], "caution": "The crystal's structure or ground state is in some doubt; see the notes after the results.", "values": {"band_gap_eV": 0.0, "gap_of_one_spin_eV": 5.11, "sizes_of_the_largest_moments_within_atomic_spheres_μB": {"O": 0.12}}, "structure": {"cell": {"a": 5.333, "c": 6.242}, "sites": [["Na", "1a", 0, 0, 0], ["Na", "2d", "1/3", "2/3", 0.2117], ["Ca", "1b", 0, 0, 0.5], ["B", "2d", "1/3", "2/3", 0.7444], ["O", "6i", 0.1856, 0.8144, 0.7475]], "relaxed_in": "r²SCAN", "starting_structure": "a calculated one from the Alexandria database"}, "ground_state": {"method": "r²SCAN", "program": "dft", "energy_above_hull_meV_per_atom": 82, "band_gap_eV": 0.0, "magnetic_order": "ferromagnetic", "kind_of_order_is_decided_in_this_method": false}, "notes_on_the_results": {"notes": ["It is a half-metal in HSE06: the majority spin has a gap of 5.11 eV, with the Fermi level about 1.0 eV above the gap's lower edge.", "In r²SCAN it is a half-metal too.", "The remaining notes are on the crystal's structure and ground state.", "The magnetic order is undecided, since a rougher run with opposed spins, which are slight within the atomic spheres, ended near or below parallel spins and wasn't followed up.", "The ground state's Fermi level lies about 0.5 eV below a gap of about 3.1 eV, with 1 hole between them for every 12 atoms. The crystal's carriers and moments are those of holes in its anions' p bands. A functional without exact exchange spreads such holes too far, and so can a hybrid on the same symmetric structure. A real crystal would probably trap them, on single anions or in bonds between two, and not be a magnetic metal."]}, "run_times": {"this_property": ["HSE06 single point with band energies (12 atoms, 5×5×5 k-mesh, bands at 6 k-points, spin-polarised): 46 s on 16 vCPUs (Intel Xeon)."]}}